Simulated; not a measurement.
{"formula": "La2NiCoO6", "space_group": "P2_1/c", "property": "refractive index and optical absorption", "method": {"name": "r²SCAN+U by independent particles, moved to HSE06's gap, without excitons, local fields, phonons or spin–orbit coupling", "program": "dft", "known_error": "We have no test on magnets, and in our tests on 54 other crystals with direct gaps over 1.2 eV, it missed the refractive index measured below the gap by 3% on average."}, "notes": ["In a magnet one shift for all transitions is crude, and those within an ion's own shell, which colour many such crystals, are missing. r²SCAN+U misplaces the f levels of La, so the transitions from or to them are unreliable.", "HSE06 can hold up moments and open a false gap in a compound that is really a metal, as many with one d electron or a mixed valence are.", "The onsets share the error of HSE06's gap. In our tests on 44 magnetic insulators of 3d metals, HSE06 missed the measured gap, mostly an edge of absorption, by 0.7 eV on average, and was usually too wide.", "Coordinates of k are in the reciprocal axes of the conventional cell.", "The remaining notes are on the crystal's structure and ground state.", "In our tests on oxides, the gap in r²SCAN with a U missed measured ones by 0.5 eV on average, and was about as often too wide as too narrow.", "r²SCAN+U can choose the wrong magnetic order, or give one to a crystal that really has none."], "values": {"refractive_index_at_long_wavelengths": 2.89, "electronic_permittivity": 8.37, "refractive_index_at_589_nm": 3.76, "refractive_index_at_589_nm_by_polarisation": {"along b": 3.66, "at 3° from c": 3.79, "nearly perpendicular to the bc plane": 3.82}, "birefringence_at_long_wavelengths": 0.05, "birefringence_at_589_nm": 0.16, "abbe_number": null, "onset_of_direct_absorption_at_1_per_μm_eV": 1.95, "onset_above_band_gap_eV": 0.72, "onset_of_direct_absorption_at_10_per_μm_eV": 1.99, "direct_absorption_at_589_nm_per_μm": 71, "efficiency_of_an_ideal_solar_cell_0.5_μm_thick_by_direct_absorption_percent": 13.4}, "structure": {"cell": {"a": 5.493, "b": 5.43, "c": 9.44, "beta": 125.4}, "sites": [["La", "4e", 0.254, 0.0171, 0.7501], ["Ni", "2a", 0, 0, 0], ["Co", "2d", 0.5, 0, 0.5], ["O", "4e", 0.1931, 0.0059, 0.2571], ["O", "4e", 0.2731, 0.7242, 0.0348], ["O", "4e", 0.3124, 0.235, 0.0339]], "relaxed_in": "r²SCAN+U (U = 2.4 eV on Ni and 2.3 eV on Co)", "starting_structure": "a calculated one from the Alexandria database"}, "ground_state": {"method": "r²SCAN+U", "program": "dft", "energy_above_hull_meV_per_atom": 0, "magnetic_order": "ferromagnetic"}, "notes_on_the_results": {"notes": ["Every transition is moved up by 0.83 eV, which makes the least direct gap 1.92 eV, as in HSE06. The band gap in HSE06 is 1.23 eV, and without phonons nothing is absorbed between the two.", "The transition across r²SCAN+U's least direct gap, at the zone-boundary point k = (0.5, 0, 0), is weak: its Kane energy 2|p|²/m is 0.87 eV, as a mean over polarisations. That is summed over the 2 transitions within about 0.03 eV of the lowest. The first transition at that point whose mean Kane energy is 1 eV or more lies 0.12 eV higher. But absorption is strong just above that gap, so the transition across the least direct gap doesn't describe the edge.", "The polarisations' onsets lie close together: their spread, from where one reaches 1 per μm to where all do, is 0.01 eV.", "Up to 9 eV, the mean ε₂, smoothed by 0.1 eV, has peaks of 18 at 2.1 eV, 4.5 at 4.3 eV and 5.6 at 7.4 eV.", "Light of 589 nm lies above the direct gap, so the index there is the real part of a complex one, which we haven't tested and which can change fast with the wavelength. The mean index doesn't rise from 656 nm to 486, where it is 4.30 and 2.48, so it has no Abbe number.", "Sunlight (AM1.5G) offers 38.5 mA/cm² above the band gap of 1.23 eV, of which a film 500 nm thick on a mirror, with no reflection at its front, absorbs 15.9 by direct transitions. With only the radiative loss of a perfect absorber with that gap, a film's efficiency would be 13.4%. With so indirect a gap a real film also absorbs with a phonon's help, as silicon does, and could be far more efficient."]}, "run_times": {"this_property": ["HSE06 single point with band energies (20 atoms, 32 k-points, bands at 5 k-points, spin-polarised): 2.1 min on 16 vCPUs (AMD EPYC).", "r²SCAN+U single point with independent-particle optics, 2 runs (20 atoms, 200 k-points, spin-polarised): 97 s (1 k-point for the optics, 94 empty bands) and 47 min (122 empty bands, k·p interpolation between the k-points) on 16 vCPUs (AMD EPYC).", "Together these used 13 vCPU-hours."]}}